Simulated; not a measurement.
{"formula": "SrYBi2", "space_group": "R-3m", "property": "relaxed structure and formation energy", "method": {"name": "r²SCAN+rVV10", "program": "our DFT code"}, "notes": ["A learned potential took the relaxation's first steps, and DFT finished it. No distortion of lower symmetry was looked for, except any that an order of spins or orbitals brings, so the crystal may be unstable against one.", "The values with spin–orbit coupling rest on a further run, with no atom moved. All the others leave it out. In our tests on six compounds, our DFT code and VASP differed by 0.01 eV per atom on average in the coupling's effect on the formation energy.", "The hull is built from a list of measured and predicted phases of these elements, in the same method. Most of those were relaxed by a learned potential and then loosely by DFT, which in a few left the potential's cell as it was.", "In our tests the cohesive energies of 22 transition metals missed by 0.4 eV per atom on average, and a compound carries its elements' errors in proportion.", "Without spin–orbit coupling, which lowers free atoms of Tl, Pb, Bi and Po, the cohesive energy is too high.", "The states at the Fermi level are averaged over about 0.1 eV.", "Our list of phases has no other structure of this formula, so none was compared."], "structure": {"cell": {"a": 4.545, "c": 23.364}, "sites": [["Sr", "3a", 0, 0, 0], ["Y", "3b", 0, 0, 0.5], ["Bi", "6c", 0, 0, 0.2419]], "relaxed_in": "r²SCAN+rVV10", "before_relaxation": {"source": "a calculated one from the Alexandria database", "space_group": "R-3m", "cell": {"a": 4.527, "c": 24.121}, "sites": [["Sr", "3a", 0, 0, 0], ["Y", "3b", 0, 0, 0.5], ["Bi", "6c", 0, 0, 0.2423]]}}, "values": {"formation_energy_eV_per_atom": -0.987, "energy_above_hull_meV_per_atom": 94, "cohesive_energy_eV_per_atom": 3.83, "band_gap_eV": 0.0, "states_at_fermi_level_per_eV_per_atom": 0.59, "unenhanced_sommerfeld_coefficient_mJ_per_K2_per_mol_of_atoms": 1.39, "density_g_per_cm3": 7.09, "volume_Å3_per_atom": 34.82, "magnetic_order": "none", "formation_energy_with_spin_orbit_eV_per_atom": -1.027, "band_gap_with_spin_orbit_eV": 0.0, "states_at_fermi_level_with_spin_orbit_per_eV_per_atom": 0.5, "dimensions_of_bonding": 3, "is_polar": false, "nearest_neighbours_Å": {"Y–Bi": 3.16, "Sr–Bi": 3.38}, "neighbours": {"Sr": "6 Bi at 3.38 Å [octahedron, angles 84 to 96°]", "Y": "6 Bi at 3.16 Å [octahedron]", "Bi": "3 Y at 3.16 Å and 3 Sr at 3.38 Å"}, "lowest_mixture_of_other_formulas": [{"formula": "YBi", "space_group": "Fm-3m", "share_of_atoms": 0.5, "formation_energy_eV_per_atom": -1.141, "structure_is_from": "the Materials Project"}, {"formula": "Sr11Bi10", "space_group": "I4/mmm", "share_of_atoms": 0.404, "formation_energy_eV_per_atom": -1.06, "structure_is_from": "the Materials Project"}, {"formula": "Sr2Bi3", "space_group": "Pnna", "share_of_atoms": 0.096, "formation_energy_eV_per_atom": -0.855, "structure_is_from": "the Materials Project"}], "energy_above_that_mixture_meV_per_atom": 94}, "notes_on_the_results": {"notes": ["The formation energy is relative to fcc Sr (ferromagnetic in r²SCAN+rVV10, unlike the real metal; the moments lower that metal by about 8 meV per Sr atom), hcp Y (ferromagnetic in r²SCAN+rVV10, unlike the real metal; the moments lower that metal by about 40 meV per Y atom) and rhombohedral Bi.", "No moments survive from a start with parallel spins."], "on_the_method": {"known_error": "On compounds with a large volume per atom in our tests, it missed measured formation enthalpies by 0.06 eV per atom and volumes by 1.7% on average. Its competing phases and elements may have used any of our builds. Put on one zero, their energies agreed within 0.13 meV per atom in nine of ten, but about one magnetic run in fifty ended in another state."}}, "run_times": {"relaxation_and_ground_state": ["The learned potential PET-MAD, first guess at the structure, which DFT may not use (4 atoms): 18 s on 4 vCPUs (AMD EPYC).", "Our DFT code, r²SCAN+rVV10 single point, 3 runs (4 atoms): from 11 s (64 k-points, spin-polarised) to 16 s (256 k-points, spin-polarised, light settings) on 4 vCPUs (Intel Xeon), summing to 38 s.", "Our DFT code, r²SCAN+rVV10 relaxation (4 atoms, 338 k-points, 5 steps): 23 s on 4 vCPUs (Intel Xeon).", "Our DFT code, r²SCAN+rVV10 relaxation (4 atoms, 1,728 k-points, 5 steps): 31 s on 16 vCPUs (Intel Xeon).", "Our DFT code, r²SCAN+rVV10 single point with band energies (4 atoms, 392 k-points, bands at 180 k-points): 29 s on 4 vCPUs (Intel Xeon).", "Our DFT code, r²SCAN+rVV10 single point with density of states (4 atoms, 1,323 k-points): 10 s on 16 vCPUs (Intel Xeon).", "Our DFT code, r²SCAN+rVV10+SOC single point with density of states (4 atoms, 1,323 k-points): 18 s on 16 vCPUs (Intel Xeon).", "Together these used 23 vCPU-minutes."]}}